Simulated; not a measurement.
{"formula": "Ni12P5", "space_group": "I4/m", "property": "electric field gradients and quadrupole couplings", "method": {"name": "r²SCAN", "program": "our DFT code", "known_error": "In our tests on 74 crystals, 83 quadrupole couplings of various elements lay typically 10% from the measured ones, and within 25% four times in five, though small ones can be far off."}, "notes": ["The gradients are for atoms at rest. Vzz is the tensor's principal value of largest size. A coupling is the size of eQVzz/h, for the isotope's tabulated quadrupole moment Q (Stone, IAEA, INDC(NDS)-0833, 2021). A site's number counts its element's sites in the structure's order."], "caution": "Some of these results are doubtful; see the notes after them.", "values": {"sites": {"Ni1": {"Vzz_1e21_V_per_m2": -1.21, "asymmetry": 0.19, "Vzz_axis": "at right angles to c", "isotope": "61Ni", "quadrupole_coupling_size_MHz": 4.73, "highest_NQR_line_MHz": 2.38}, "Ni2": {"Vzz_1e21_V_per_m2": 1.36, "asymmetry": 0.96, "Vzz_axis": "at 16° to its shortest bond (to P)", "isotope": "61Ni", "quadrupole_coupling_size_MHz": 5.32, "highest_NQR_line_MHz": 3.04}, "P1": {"Vzz_1e21_V_per_m2": -2.42, "asymmetry": 0.0}, "P2": {"Vzz_1e21_V_per_m2": -4.78, "asymmetry": 0.25}}}, "structure": {"cell": {"a": 8.54, "c": 5.023}, "sites": [["Ni", "8h", 0.0607, 0.3651, 0], ["Ni", "16i", 0.117, 0.8188, 0.2484], ["P", "2a", 0, 0, 0], ["P", "8h", 0.1949, 0.5866, 0]], "relaxed_in": "r²SCAN", "starting_structure": "a measured one from the Crystallography Open Database"}, "ground_state": {"method": "r²SCAN", "program": "our DFT code", "energy_above_hull_meV_per_atom": 0, "magnetic_order": "none"}, "notes_on_the_results": {"notes": ["At Ni1, a coarser mesh of k-points changes the gradient by 5%.", "By Löwdin's projections, Ni1's d orbitals hold 8.93 electrons, and dxy + dx²−y² − (dxz + dyz)/2 − dz² is −0.02, with z along the axis of Vzz; Ni2's d orbitals hold 8.91 electrons, and dxy + dx²−y² − (dxz + dyz)/2 − dz² is +0.10, with z along the axis of Vzz. These counts move charge from anions to cations, so they compare only between sites with like neighbours, and to about 0.03 electron. A positive imbalance makes Vzz more positive, but uneven p orbitals, which aren't counted, often outweigh it.", "The gradient at Ni1 and Ni2 is less sure than the known error says. In our repeats of gradients over 0.3 × 10²¹ V/m² that passed our other checks, our DFT code's and VASP's sizes differed by over a quarter at 17 of 48 sites of Ni and 12 of 44 of Ir, against 4% of all others.", "At P1 and P2, a coarser mesh of k-points may change the gradient by up to a quarter, or by 0.04 × 10²¹ V/m² where it is small.", "Where the asymmetry is near 1, Vzz's sign and axis say little."]}, "run_times": {"this_property": ["Our DFT code, r²SCAN single point with electric field gradients, 2 runs (17 atoms): 12 s (500 k-points) and 26 s (1,215 k-points) on 16 vCPUs (AMD EPYC).", "Our DFT code, r²SCAN single point (17 atoms, 500 k-points): 19 s on 16 vCPUs (AMD EPYC).", "Together these used 15 vCPU-minutes."]}}